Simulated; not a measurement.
{"formula": "TiTaC", "space_group": "P3m1", "property": "optical response and colour of a metal", "method": {"name": "r²SCAN", "program": "dft", "known_error": "In our tests on 21 metals, its reflectance near 633 nm missed the measured one by 4 percentage points in the median, but by 19 to 28 in copper, TiN and AuAl₂, and in an earlier test by 38 in VN."}, "notes": ["The spectrum is that of independent particles, without local fields or spin–orbit coupling. The free electrons' damping isn't calculated, but taken as 0.1 eV. The transitions between bands are smeared by 0.1 eV, and their lifetimes, which would smooth peaks and dips, are left out.", "A reflectance is a flat surface's at normal incidence, and the colour is that of its mirror reflection in daylight. They and ε are means over polarisations. The film is free-standing and has that mean ε, and the sunlight is AM1.5G. The sphere is far smaller than the wavelength, and a value for a range is a mean over photon energy.", "These are the figures of the magnetic order that is given, and can change much with that order. The plasma energy and colour can be far off if the moments are false.", "The lowest plasmon is taken as the first energy at which ε₁ rises through zero with an ε₂ under 2, or under 5 if that zero is sharp. The strongest peak of energy loss can lie far higher. Over 8 eV ε₁ often grazes zero, so the plasmon can be many eV wide, and another zero could have counted. Its energy hasn't been tested against measurement."], "caution": "The crystal's structure or ground state is in some doubt; see the notes after the results.", "values": {"unscreened_plasma_energy_of_free_electrons_eV": 3.87, "polarisation_of_plasmon_and_onset": "none, as they are those of the mean ε", "lowest_plasmon_eV": 19.12, "interband_onset_eV": null, "reflectance_percent": {"450 nm": 45, "550 nm": 48, "633 nm": 48, "650 nm": 48}, "permittivity_at_633_nm": {"ε1": 7.7, "ε2": 19}, "interband_ε2": {"0.5 eV": 15, "0.75 eV": 25, "1 eV": 25, "1.25 eV": 25, "1.5 eV": 19, "2 eV": 19, "3 eV": 15, "5 eV": 11}, "colour_CIELAB": {"L*": 75, "a*": 0, "b*": 3, "C*": 3}, "sunlight_absorbed_by_an_opaque_piece_percent": 50, "daylight_through_a_10_nm_film_percent": 24, "width_of_hyperbolic_range_eV": 0.0, "absorption_of_a_small_sphere_in_water_um2_per_um3": {"400 to 700 nm": 12, "700 to 1350 nm": 5.3}, "mean_interband_ε2_from_800_to_2500_nm": 23}, "structure": {"cell": {"a": 3.074, "c": 4.918}, "sites": [["Ti", "1a", 0, 0, 0], ["Ta", "1b", "1/3", "2/3", 0.4974], ["C", "1c", "2/3", "1/3", 0.2412]], "relaxed_in": "r²SCAN", "starting_structure": "a calculated one from the Alexandria database"}, "ground_state": {"method": "r²SCAN", "program": "dft", "energy_above_hull_meV_per_atom": 51, "magnetic_order": "ferromagnetic", "kind_of_order_is_decided_in_this_method": false}, "notes_on_the_results": {"notes": ["The DFT code chose how many empty bands to sum for the spectrum, and its ε₁ includes the higher ones' part at each photon energy. The spectrum's run starts from the saved density of an earlier SCF, which was checked to have the ground state's energy and moments. That SCF may have taken several tries, with other starts or solvers. Those count in the run's time, but not in its input, iterations or warnings.", "The free electrons' plasma energy is 3.87 eV (3.9 across c and 3.8 along c). The mean ε₁ first rises through zero at 0.59 eV, but with an ε₂ of 29 that is too damped to count as a plasmon. The lowest zero that is sharp, or has little loss, is the plasmon at 19.12 eV.", "Up to 8 eV, the mean ε₂ of the transitions between bands has a local peak of 25 at 1.1 eV. It is already over 1 at 0.3 eV, the lowest energy that is looked at, so no onset is given. A clear window, in which it stays under 1 just above the plasmon, is looked for only where the plasmon lies under 5 eV.", "At 633 nm, depending on the polarisation, it reflects 51% across c and 44% along c, a contrast of 6 points by the unrounded values.", "The absorption of a small sphere of it in water has no strong, clear peak between 0.5 and 5 eV, but rises to 46 μm² per μm³ by 5 eV. The sphere's plasmon needs ε₁ near −3.5 and a small ε₂.", "From 4.21 eV to 4.90 eV, ε₁ is negative for one polarisation and positive for another, and that is the widest of several such stretches. But to count as hyperbolic it has to be larger in size than ε₂ in both, and no such range is 0.05 eV wide. Within that stretch it comes nearest at 4.64 eV, where ε is −1.5 + 11i across c and 2.5 + 15i along c.", "ε₁ only grazes zero at the plasmon of 19.12 eV, so a small change in ε₁ would remove that crossing. At energies just above the plasmon it stays under 0.01, and it turns negative again at 19.20 eV. Its widest positive stretch after that is from 21.12 eV to the spectrum's end, at 24.00 eV.", "The remaining notes are on the crystal's structure and ground state.", "The magnetic order is undecided, since a rougher run with opposed spins, which are slight within the atomic spheres, ended near or below parallel spins and wasn't followed up. DFT often gives a metal weak moments that the real one lacks, so this one's may not be real."]}, "run_times": {"this_property": ["r²SCAN single point with independent-particle optics (3 atoms, 6,561 k-points, k·p interpolation between the k-points, spin-polarised): 16 min on 16 vCPUs (Intel Xeon)."]}}